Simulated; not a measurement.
{"formula": "CeFe4P12", "space_group": "Im-3", "property": "the band gap in LAK, TASK, mTASK or HLE17, semilocal stand-ins for a hybrid", "method": {"name": "a meta-GGA made for gaps, starting from the crystal as relaxed in r²SCAN", "program": "VASP 6.6.1", "settings": {"functional": "mTASK"}, "run_in": "mTASK", "in_general": "Each meta-GGA is self-consistent on the ground state's structure and magnetic order, without spin–orbit coupling. Against measured gaps, our mean signed errors for s–p semiconductors and for insulators over 4.5 eV were: TASK +0.1 and −0.5 eV, mTASK +0.4 and +0.5, LAK −0.2 and −2.4, HLE17 −0.3 and −1.7, and r²SCAN −0.6 and −2.5. All were low for oxides with empty d shells, and TASK averaged −0.7 in oxides and fluorides. VASP gives the levels, and our own scripts find the band edges. Any check in GPAW calls Libxc through a wrapper of our own for LAK and HLE17, and makes some of its PAW files afresh.", "caveats": ["In an insulator, potentials of this kind put the f levels of Ce too near the Fermi level. So a real gap that involves them usually comes out too small, and is often missing where the shell holds electrons."]}, "notes": ["In an insulator, potentials of this kind put the f levels of Ce too near the Fermi level. So a real gap that involves them usually comes out too small, and is often missing where the shell holds electrons."], "structure": {"cell": {"a": 7.761}, "sites": [["Ce", "2a", 0, 0, 0], ["Fe", "8c", 0.25, 0.25, 0.25], ["P", "24g", 0, 0.151, 0.3513]], "relaxed_in": "r²SCAN", "starting_structure": "a calculated one from the Materials Project"}, "values": {"band_gap_in_mTASK_in_eV": 0.61, "excess_of_the_least_direct_gap_over_the_band_gap_in_mTASK_in_eV": 0.05}, "notes_on_the_results": {"notes": ["Band gap in mTASK, by VASP, on the structure that r²SCAN gave: 0.61 eV, indirect, from Γ to a point near k = (0.46, 0, 0.29). The least direct gap is 0.65 eV, at Γ. Here k is in the reciprocal axes of the conventional cell.", "Band gap in r²SCAN itself, by our DFT code in the ground state: 0.55 eV, indirect, from Γ to a point near k = (0.46, 0, 0.32)."]}, "run_times": {"this_calculation": ["VASP, mTASK ground state and band-edge search (17 atoms, 5×5×5 k-mesh): 18 min on 16 vCPUs (AMD EPYC)."]}}